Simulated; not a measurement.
{"material": "GaN with Sc on 50% of the cation sites, as a (0001) film at -2% biaxial strain", "wanted": "its permittivity, stiffness and piezoelectric constants", "series": ["GaN with n Sc on cation sites, in a cell of 48 formula units, as a film at -2% strain: the number n changes", "GaN with 24 Sc on cation sites, in a cell of 48 formula units, as a film: the strain changes"], "method": "Plane-wave PAW DFT in our DFT code, at 0 K, in a neutral periodic cell of 48 formula units, Ga24Sc24N48, with a smooth cutoff centred at 570 eV (510 in HSE06). Structures were searched with the learned potential PET-MAD, and relaxed on the forces of r²SCAN+rVV10. The cations are in one fixed quasi-random arrangement. The film is a bulk cell with no surfaces, whose plane is held at this strain from the same composition's stress-free wurtzite phase (positive is tensile). Its height is free. Values in r²SCAN, PBEsol and LDA are each relaxed again in that functional, on its own lattice. Gaps are between the last filled and the first empty level on four k-points that include Γ, after a search for lower electronic states, and HSE06's are on the r²SCAN+rVV10 structures. Optical permittivities and Born charges are by perturbation theory, on k-points that our DFT code refines. The ions' harmonic response, the stiffness and the Berry phases are by finite differences on a shifted 2×2×2 k-mesh.", "definitions": "Permittivities are relative and at fixed strain, stiffnesses are at fixed field, and piezoelectric constants are the proper ones. All are those of one domain, with no part from moving walls, hopping defects or a change of phase. Axis 3 is c, from a cation to the anion that it bonds along c, and the tensors are averaged about it. d33f = e33/C33 and e31f = e31 − e33·C13/C33 are a clamped film's, kt² = e33²/(e33² + ε₀·ε33·C33), and the sound speed is the longitudinal one at open circuit. Stiffnesses are the slopes of the stress in the strained state, and C13 is that of σ3. The effective polar frequency is that at which one vibration with all the Born charges' strength would give the ions' part of the permittivity. The shifts are means along axis 3, for a field or a strain along it, and linearity is tested only there. Coordinations are Hoppe's effective ones.", "known_errors": ["Mean errors of r²SCAN+rVV10 against measurements at room temperature, with marks that were set beforehand: undoped wurtzites' stiffness, 5% on 15 values (mark 10%); undoped wurtzites' piezoelectric constants, 17% on 6 values (mark 20%); undoped wurtzites' static permittivity, 8% on 5 values (mark 15%); d33 in wurtzite alloys other than AlScN, 57% on 4 values (mark 30%), which misses; their gain in d33, 37% on 6 changes with doping (mark 50%); wurtzites' optical permittivity, 12% on 11 values (mark 10%) and 37% on 5 changes with doping (mark 50%), which misses.", "For GaN alone, the sizes were off by these amounts: static permittivity +0 to +1% (2 values); stiffness −2 to +5% (5 values); optical permittivity +1% (1 value).", "Most alloys' measured values are films' or resonators', and laboratories differ by up to about half, so that error may not all be the method's. Strained films, GaN's piezoelectric constants and hosts other than AlN, GaN and ZnO weren't checked against measurements.", "Against denser k-meshes, in three alloys, the semilocal permittivities, stiffnesses and e33 moved by 0.2% at most, and the shears' e by under 2%.", "In 8 polar cells VASP, along our DFT code's patterns of shifts, differed on average by 12.6% in the ions' part of ε33, 1.2% in e33 and 0.3% in C33.", "In 12 nitride alloys, the standard deviation between two or three quasi-random arrangements was 0 to 8% in e33, 1 to 12% in d33f and 0 to 5% in ε33."], "phases": {"wurtzite": {"static_permittivity_33": {"r²SCAN+rVV10": 13.51, "r²SCAN": 13.43, "PBEsol": 14.23, "LDA": 14.13}, "static_permittivity_11": {"r²SCAN+rVV10": 10.78, "r²SCAN": 10.84, "PBEsol": 11.42, "LDA": 11.18}, "optical_permittivity_33": {"r²SCAN+rVV10": 6.04, "r²SCAN": 6.01, "PBEsol": 6.59, "LDA": 6.56}, "optical_permittivity_11": {"r²SCAN+rVV10": 5.82, "r²SCAN": 5.8, "PBEsol": 6.32, "LDA": 6.29}, "e33_C_per_m2": {"r²SCAN+rVV10": 1.79, "r²SCAN": 1.61, "PBEsol": 1.75, "LDA": 2.0}, "e31_C_per_m2": {"r²SCAN+rVV10": -0.64, "r²SCAN": -0.62, "PBEsol": -0.63, "LDA": -0.66}, "e15_C_per_m2": {"r²SCAN+rVV10": -0.31, "r²SCAN": -0.29, "PBEsol": -0.3, "LDA": -0.31}, "d33f_pm_per_V": {"r²SCAN+rVV10": 8.81, "r²SCAN": 7.63, "PBEsol": 8.99, "LDA": 10.4}, "e31f_C_per_m2": {"r²SCAN+rVV10": -1.84, "r²SCAN": -1.62, "PBEsol": -1.81, "LDA": -2.13}, "thickness_coupling_kt2_percent": {"r²SCAN+rVV10": 11.7, "r²SCAN": 9.4, "PBEsol": 11.1, "LDA": 14.3}, "C33_GPa": {"r²SCAN+rVV10": 203, "r²SCAN": 211, "PBEsol": 194, "LDA": 192}, "C11_GPa": {"r²SCAN+rVV10": 275, "r²SCAN": 275, "PBEsol": 263, "LDA": 277}, "C12_GPa": {"r²SCAN+rVV10": 156, "r²SCAN": 152, "PBEsol": 151, "LDA": 162}, "C13_GPa": {"r²SCAN+rVV10": 135, "r²SCAN": 132, "PBEsol": 131, "LDA": 141}, "C44_GPa": {"r²SCAN+rVV10": 68, "r²SCAN": 68, "PBEsol": 64, "LDA": 68}, "sound_speed_along_c_km_per_s": {"r²SCAN+rVV10": 6.97, "r²SCAN": 7.03, "PBEsol": 6.79, "LDA": 6.78}, "gap_eV": {"r²SCAN+rVV10": 3.34, "r²SCAN": 3.36, "PBEsol": 2.88, "LDA": 3.01, "HSE06": 4.14}, "lattice_constants_A": {"r²SCAN+rVV10": [3.315, 5.258], "r²SCAN": [3.316, 5.285], "PBEsol": [3.313, 5.253], "LDA": [3.291, 5.183]}, "what_explains_them_in_r²SCAN+rVV10": {"c_over_a": 1.586, "mean_u": 0.386, "least_and_most_buckling_of_a_column_A": [0.5, 0.68], "volume_per_cation_site_A3": 25.03, "density_g_per_cm3": 4.734, "by_element": {"Ga": {"coordination": 4.0, "bond_A": 1.956, "bader_charge_e": 1.64, "born_charge_11_33_e": [2.74, 2.84], "shift_against_N_pm_per_MV_per_cm": 0.28, "shift_against_N_pm_per_percent_of_strain": 0.69}, "Sc": {"coordination": 4.0, "bond_A": 2.071, "bader_charge_e": 1.88, "born_charge_11_33_e": [3.07, 3.24], "shift_against_N_pm_per_MV_per_cm": 0.39, "shift_against_N_pm_per_percent_of_strain": 2.05}, "N": {"coordination": 3.9, "bond_A": 2.005, "bader_charge_e": -1.76, "born_charge_11_33_e": [-2.9, -3.04]}}, "mean_stress_in_the_plane_GPa": -4.4, "effective_polar_frequency_11_33_per_cm": [550, 469], "ions'_part_of_the_permittivity_33": {"linear": 7.47, "between fields of ±1 MV/cm": 7.47}, "with_the_ions_clamped": {"e33_C_per_m2": -0.93, "C33_GPa": 335}, "ions'_part_of_e33_C_per_m2": {"linear": 2.72, "between strains of ±0.5%": 2.72}}, "second_code": {"method": "VASP 6.6.1, in r²SCAN+rVV10 at 600 eV on a shifted 2×2×2 k-mesh, from its own forces, stresses and Berry phases at our DFT code's structure, with the ions free only along our DFT code's patterns of shifts", "no_result": "VASP's electrons didn't converge."}}}, "changes": {"from": "GaN with Sc on 50% of the cation sites, as a (0001) film at 0% biaxial strain", "the wurtzite phase's static permittivity along c": {"r²SCAN+rVV10": -2.09, "r²SCAN": -1.9, "PBEsol": -2.24, "LDA": -2.48, "methods_agree_on_the_sign": "yes"}, "the wurtzite phase's e33, in C/m²": {"r²SCAN+rVV10": -0.96, "r²SCAN": -0.91, "PBEsol": -1.01, "LDA": -1.08, "methods_agree_on_the_sign": "yes"}, "the wurtzite phase's d33 with its plane clamped, in pm/V": {"r²SCAN+rVV10": -9.59, "r²SCAN": -8.43, "PBEsol": -10.71, "LDA": -11.94, "methods_agree_on_the_sign": "yes"}, "the wurtzite phase's thickness coupling kt², in %": {"r²SCAN+rVV10": -15.1, "r²SCAN": -13.6, "PBEsol": -16.0, "LDA": -17.6, "methods_agree_on_the_sign": "yes"}, "the wurtzite phase's C33, in GPa": {"r²SCAN+rVV10": 53, "r²SCAN": 54, "PBEsol": 54, "LDA": 54, "methods_agree_on_the_sign": "yes"}}, "r²SCAN+rVV10_structure_of_the_wurtzite_phase": {"cell_A": [[9.946, 0.0, 0.0], [0.0, 11.485, 0.0], [0.0, 0.0, 10.516]], "fractional_positions": {"Ga": "0.9954 0.0045 0.0005; 0.1658 0.2442 0.9983; 0.9964 0.0070 0.5030; 0.1558 0.2530 0.5045; 0.9958 0.1727 0.7530; 0.1606 0.4122 0.7522; 0.9945 0.6635 0.2564; 0.9926 0.4943 0.5078; 0.9954 0.6605 0.7470; 0.3357 0.1741 0.2586; 0.5034 0.4133 0.2570; 0.5092 0.2511 0.5039; 0.5083 0.9200 0.2544; 0.5036 0.9208 0.7497; 0.8336 0.2502 0.9964; 0.6710 0.0036 0.5045; 0.8336 0.2500 0.5091; 0.6714 0.1678 0.7504; 0.8315 0.4147 0.7507; 0.6667 0.4955 0.9997; 0.8324 0.9131 0.2585; 0.6761 0.4986 0.5041; 0.8327 0.7433 0.5023; 0.6756 0.6627 0.7540", "Sc": "0.9968 0.1653 0.2471; 0.1615 0.4126 0.2469; 0.9948 0.4950 0.9894; 0.1606 0.7496 0.0024; 0.1602 0.9202 0.2461; 0.1550 0.7507 0.4964; 0.1642 0.9213 0.7517; 0.3366 0.0069 0.0075; 0.5018 0.2530 0.9978; 0.3366 0.0053 0.4862; 0.3321 0.1684 0.7384; 0.5066 0.4183 0.7429; 0.3344 0.4949 0.0019; 0.5024 0.7509 0.9877; 0.3361 0.6685 0.2546; 0.3303 0.4914 0.4945; 0.5111 0.7531 0.5078; 0.3284 0.6647 0.7443; 0.6761 0.0007 0.9962; 0.6664 0.1644 0.2534; 0.8286 0.4182 0.2513; 0.8393 0.7511 0.9976; 0.6671 0.6677 0.2466; 0.8358 0.9172 0.7358", "N": "0.9840 0.9970 0.1866; 0.1737 0.2404 0.1850; 0.9946 0.1687 0.4462; 0.1493 0.4123 0.4435; 0.0013 0.0154 0.6873; 0.1529 0.2543 0.6894; 0.9984 0.1680 0.9421; 0.1657 0.4040 0.9402; 0.9955 0.5070 0.1862; 0.1576 0.7448 0.2045; 0.9870 0.6547 0.4427; 0.1544 0.9248 0.4432; 0.9976 0.4956 0.6971; 0.1524 0.7492 0.6946; 0.0000 0.6633 0.9304; 0.1616 0.9250 0.9552; 0.3442 0.0080 0.2121; 0.4948 0.2531 0.1978; 0.3322 0.1858 0.4489; 0.5162 0.4131 0.4462; 0.3407 0.9938 0.6861; 0.5120 0.2467 0.6898; 0.3281 0.1719 0.9351; 0.5069 0.4209 0.9377; 0.3402 0.4946 0.2057; 0.4994 0.7616 0.1892; 0.3359 0.6686 0.4556; 0.5158 0.9223 0.4400; 0.3227 0.4911 0.6924; 0.5124 0.7519 0.7080; 0.3289 0.6645 0.9434; 0.5024 0.9233 0.9346; 0.6723 0.9919 0.1955; 0.8308 0.2519 0.1818; 0.6721 0.1666 0.4511; 0.8334 0.4111 0.4510; 0.6614 0.0064 0.6911; 0.8326 0.2516 0.6950; 0.6750 0.1704 0.9372; 0.8217 0.4093 0.9366; 0.6558 0.4964 0.1854; 0.8416 0.7535 0.1971; 0.6747 0.6594 0.4436; 0.8349 0.9146 0.4509; 0.6796 0.5048 0.6887; 0.8349 0.7399 0.6888; 0.6739 0.6560 0.9415; 0.8453 0.9196 0.9309"}}, "run_times": ["one phase's search with PET-MAD, and its r²SCAN+rVV10 relaxations in our DFT code (96 atoms): 161 s on 4 vCPUs (AMD EPYC).", "one phase's search with PET-MAD, and its r²SCAN+rVV10 relaxations in our DFT code (96 atoms): 159 s on 8 vCPUs (AMD EPYC).", "one phase's r²SCAN+rVV10 relaxations in our DFT code as a clamped film, with starts and steps from PET-MAD (96 atoms): 108 s on 8 vCPUs (AMD EPYC).", "r²SCAN+rVV10 relaxations and responses to fields and strains, for 1 phase, in our DFT code (96 atoms): 122 s on one H200.", "the phases relaxed again in r²SCAN, in our DFT code, with steps from PET-MAD (96 atoms): 128 s on 8 vCPUs (AMD EPYC).", "r²SCAN relaxations and responses to fields and strains, for 1 phase, in our DFT code (96 atoms): 81 s on one H200.", "the phases relaxed again in PBEsol, in our DFT code, with steps from PET-MAD (96 atoms): 67 s on 8 vCPUs (AMD EPYC).", "PBEsol relaxations and responses to fields and strains, for 1 phase, in our DFT code (96 atoms): 77 s on one H200.", "the phases relaxed again in LDA, in our DFT code, with steps from PET-MAD (96 atoms): 115 s on 8 vCPUs (AMD EPYC).", "LDA relaxations and responses to fields and strains, for 1 phase, in our DFT code (96 atoms): 60 s on one H200.", "HSE06 single points in our DFT code, with a search for lower electronic states (96 atoms): 13 s on one H200."]}